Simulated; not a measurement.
{"formula": "Zn2CrWO6", "space_group": "P2_1/c", "property": "orbital make-up of the electronic states", "method": {"name": "r²SCAN+U (U = 1 eV on Cr and 3 eV on W), with Löwdin's projections of the states", "program": "our DFT code", "known_error": "In our tests on eleven compounds of Cr to Ni, VASP's U, which acts on other orbitals than our DFT code's, gave the d states 1 to 9 points more of the valence edge, in one made the lowest empty state another band's, and moved the d states' centre up by up to 0.4 eV and the anion's p down by up to 0.6 in the five where those were compared, while another choice of orbitals often changes a share by 10 to 60% of itself."}, "notes": ["Our DFT code projects the states on free atoms' orbitals, made orthogonal by Löwdin's method, and our own script averages over energy, so counts and shares are approximate.", "A shell's centre is the mean energy of the middle 80% of its filled states, over all its element's atoms, and its marks are the means around their 10% and 90% points. Its count includes its share of the bonds, so a formally empty shell has one too.", "What a shell has below the lowest energy that is counted, as in the 2s bands of N, O and F, is left out, so its count can be short.", "In our tests against measurement (in arXiv:1505.05245 and arXiv:2007.11150), r²SCAN put the d states of Zn and Cd 1.6 to 3.2 eV too high.", "Energies are from the valence-band top, and states are counted down to −12 eV, or −17 for Zn 3d. A shell may have gaps between its marks, so its centre is a mean and needn't be a level. Weight in a distant band can pull a mark far out, and the centre too.", "The U lowers the filled states of the shell that it acts on and raises the empty ones, so these figures depend on its size.", "The shares of the highest filled and the lowest empty state are means over any states that are degenerate with them. Those within 0.3 eV can differ, since a flatter band nearby can outweigh that state.", "The rest of the states lies in shells that aren't named, such as most elements' outer s, or in no orbital, as between the atoms. Most metals' empty p shells aren't projected on, so their neighbours' counts and shares take in part of that weight.", "These states are calculated without spin–orbit coupling, which would split W 5d.", "The remaining notes are on the crystal's structure and ground state.", "The gap in r²SCAN+U may be too narrow, but a U on Mo or W can also open a gap in a crystal that is really a metal.", "The magnetic orders were compared without spin–orbit coupling, which is strong on W, and can change which is lowest.", "r²SCAN+U can choose the wrong magnetic order, or give one to a crystal that really has none."], "caution": "The crystal's structure or ground state is in some doubt; see the notes after the results.", "values": {"filled_shells": {"Zn 3d": {"electrons_per_atom": 9.9, "centre_eV": -6.18, "lower_mark_eV": -7.2, "upper_mark_eV": -4.1}, "Cr 3d": {"electrons_per_atom": 4.1, "centre_eV": -3.14, "lower_mark_eV": -6.7, "upper_mark_eV": -1.2}, "W 5d": {"electrons_per_atom": 3.3, "centre_eV": -5.21, "lower_mark_eV": -7.7, "upper_mark_eV": -0.6}, "O 2p": {"electrons_per_atom": 5.1, "centre_eV": -4.54, "lower_mark_eV": -7.3, "upper_mark_eV": -2.2}}, "shares_within_0.3_eV_of_the_valence_band_top_percent": {"W 5d": 48, "O 2p": 38, "Cr 3d": 6, "Zn 3d": 2, "the rest": 7}, "shares_within_0.3_eV_of_the_conduction_band_bottom_percent": {"W 5d": 50, "Cr 3d": 23, "O 2p": 17, "the rest": 10}, "shares_of_the_highest_filled_state_percent": {"W 5d": 47, "O 2p": 43, "Cr 3d": 4, "Zn 3d": 2, "the rest": 4}, "shares_of_the_lowest_empty_state_percent": {"W 5d": 41, "Cr 3d": 33, "O 2p": 14, "the rest": 12}, "other_spins_edge_below_the_valence_band_top_eV": 1.91, "other_spins_edge_above_the_conduction_band_bottom_eV": 0.67, "top_and_bottom_have_opposite_spins": false}, "structure": {"cell": {"a": 5.16, "b": 5.197, "c": 9.121, "beta": 123.89}, "sites": [["Zn", "4e", 0.2408, 0.0281, 0.7513], ["Cr", "2a", 0, 0, 0], ["W", "2d", 0.5, 0, 0.5], ["O", "4e", 0.1366, 0.0867, 0.2509], ["O", "4e", 0.239, 0.6724, 0.0611], ["O", "4e", 0.3937, 0.1761, 0.0667]], "relaxed_in": "r²SCAN+U (U = 1 eV on Cr and 3 eV on W)", "starting_structure": "a calculated one from the Alexandria database"}, "ground_state": {"method": "r²SCAN+U", "program": "our DFT code", "energy_above_hull_meV_per_atom": 102, "magnetic_order": "ferromagnetic"}, "notes_on_the_results": {"notes": ["The remaining notes are on the crystal's structure and ground state.", "Another structure of this formula, one from the Materials Project in space group P1, lies 10 meV per atom below the crystal.", "The lowest calculated mixture of competing phases rests on the fitted energy of W, with which that metal's compounds are usually off by 0.1 eV for each of its atoms, and seldom by over 0.3. Alloys and other metal-rich compounds of W are left out in r²SCAN+U, and one of them might lower the mixture.", "The gap depends on the magnetic order: on the k-points of the final runs in r²SCAN+U, an order with opposed spins at +3.2 meV per Cr or W atom has a gap about 0.3 eV wider than the given order's.", "The electrons with a U may settle in several states, and this is the lowest that a search found in this cell."]}, "run_times": {"this_property": ["Our DFT code, r²SCAN+U single point with density of states (20 atoms, 100 k-points, 968-point k-mesh for the density of states, spin-polarised): 3.3 min on 16 vCPUs (Intel Xeon)."]}}